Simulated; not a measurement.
{"formula": "MgMo3Se4", "space_group": "P-1", "property": "Bader charges", "method": {"name": "r²SCAN, with Bader's analysis of the density", "program": "our DFT code", "known_error": "In our tests on over 100 crystals, our DFT code's and VASP's mean charges of an element differed by 0.01 e in the median, and by about 0.3 e at most, in perchlorates, where our DFT code's match a calculation with all the electrons."}, "notes": ["Sites are numbered by element in the order of the structure's list, and are given only where an element's atoms differ by 0.05 e or more.", "A Bader charge is not an oxidation state: in a salt it's usually smaller, and in an alloy it also counts how the atoms share the space.", "Our own script averages the atoms' charges, and gives any maximum of the density on a bond between two like atoms of a non-metal or metalloid to those atoms.", "The remaining notes are on the crystal's structure and ground state.", "The gap in r²SCAN is typically 20 to 30% too narrow, by our tests."], "structure": {"cell": {"a": 6.933, "b": 7.013, "c": 6.989, "alpha": 83.28, "beta": 91.98, "gamma": 82.85}, "sites": [["Mg", "1a", 0, 0, 0], ["Mg", "1f", 0.5, 0, 0.5], ["Mo", "2i", 0.043, 0.7526, 0.4156], ["Mo", "2i", 0.0779, 0.5317, 0.7541], ["Mo", "2i", 0.2551, 0.4176, 0.4508], ["Se", "2i", 0.1447, 0.1236, 0.2962], ["Se", "2i", 0.2168, 0.632, 0.1136], ["Se", "2i", 0.2872, 0.1921, 0.786], ["Se", "2i", 0.37, 0.6906, 0.6315]], "relaxed_in": "r²SCAN", "starting_structure": "a calculated one from the Alexandria database"}, "values": {"mean_charges_e": {"Mg": 1.67, "Mo": 0.78, "Se": -1.0}, "charges_of_unlike_sites_e": {"Se1": -1.13, "Se2": -0.91, "Se3": -0.97, "Se4": -0.99}, "mean_basin_volumes_Å3": {"Mg": 6.2, "Mo": 14.3, "Se": 29.5}}, "ground_state": {"method": "r²SCAN", "program": "our DFT code", "energy_above_hull_meV_per_atom": 0, "magnetic_order": "none"}, "notes_on_the_results": {"notes": ["The remaining notes are on the crystal's structure and ground state.", "The crystal's relaxation began in space group P-1 with 32 atoms in the primitive cell, and ended within 0.03 Å of a smaller cell in that group."]}, "run_times": {"this_property": ["Our DFT code, r²SCAN single point with Bader charges (16 atoms, 120 k-points): 30 s on 16 vCPUs (Intel Xeon)."]}}